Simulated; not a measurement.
{"formula": "VRhIr2", "space_group": "Amm2", "property": "plasma frequency and Fermi velocity", "method": {"name": "r²SCAN", "program": "The DFT code and BoltzTraP2 26.3.1", "known_error": "In our tests on 28 metals, its plasma frequencies missed the measured ones by 13% in the median and were mostly too high, most of all in the magnets Fe and FeSn, at 1.7 and 2.6 times the measured."}, "notes": ["BoltzTraP2 interpolated the bands from 301 irreducible k-points. The sums over the Fermi surface are at 300 K, without spin–orbit coupling. The plasma frequency is Drude's, unscreened. All electrons are taken to have one mean free path λ, which isn't calculated. Correlations that make electrons heavier are left out."], "values": {"plasma_frequency_eV": 4.72, "rms_fermi_velocity_1e5_m_per_s": 5.42, "resistivity_times_mean_free_path_1e-16_ohm_m2": 12.4, "lowest_plasma_frequency_eV": 4.52, "highest_plasma_frequency_eV": 5.09, "resistivity_times_mean_free_path_along_best_axis_1e-16_ohm_m2": 10.3, "resistivity_times_mean_free_path_along_worst_axis_1e-16_ohm_m2": 13.9}, "structure": {"cell": {"a": 4.313, "b": 5.4, "c": 9.38}, "sites": [["V", "2a", 0, 0, 0], ["V", "2b", 0.5, 0, 0.3353], ["Rh", "4d", 0, 0.2486, 0.2518], ["Ir", "2a", 0, 0, 0.5001], ["Ir", "2b", 0.5, 0, 0.8344], ["Ir", "4e", 0.5, 0.2489, 0.0846]], "relaxed_in": "r²SCAN", "starting_structure": "a calculated one from the Open Quantum Materials Database"}, "ground_state": {"method": "r²SCAN", "program": "dft", "energy_above_hull_meV_per_atom": 0, "magnetic_order": "none"}, "notes_on_the_results": {"notes": ["The plasma frequency is 5.09 eV along a, 4.53 along b and 4.52 along c, with a root mean square of 4.72. On their own k-mesh, these sums have 0.40 states per eV and atom at the Fermi level.", "The resistivity times λ is 10.3 × 10⁻¹⁶ Ω m² along a, 13.7 along b and 13.9 along c, with a harmonic mean of 12.4."]}, "run_times": {"this_property": ["r²SCAN single point with band energies (8 atoms, 420 k-points, bands at 125 k-points): 18 s on 4 vCPUs (AMD EPYC).", "r²SCAN single point with band energies, 2 runs (8 atoms, 420 k-points): 15 s (bands at 301 k-points) and 17 s (bands at 320 k-points) on 16 vCPUs (AMD EPYC).", "BoltzTraP2, band interpolation and Boltzmann transport, 2 runs (8 atoms, 9 bands): 9 s (125 irreducible k-points) and 12 s (301 irreducible k-points) on 4 vCPUs (AMD EPYC).", "Together these used 11 vCPU-minutes."]}}